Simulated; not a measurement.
{"formula": "SrBi2Nb2O9", "space_group": "Cmc2_1", "property": "relaxed structure and ground state", "method": {"name": "HSEsol", "program": "dft", "in_general": "The crystal is relaxed with density functional theory in a plane-wave PAW code, using HSEsol, a hybrid of PBEsol with a quarter of exact exchange at short range, with spin. DFT starts from a learned potential's guess (PET-MAD or PET-OMat) where that lies near the starting structure, and from the starting structure too where the guess goes far. A few collinear magnetic orders are tried wherever a moment survives, and the relaxation keeps the starting symmetry unless such an order lowers it. All this is at 0 K, for perfectly ordered crystals, without zero-point energy, spin–orbit coupling, a Hubbard U or long-range dispersion forces. Here r²SCAN relaxes each crystal first and searches its magnetic orders. HSEsol then relaxes it again on a coarser k-mesh, and its energy is corrected to the usual mesh by the change that r²SCAN shows between the two. In HSE06, where we tested it, that leaves an error of about 2 meV per atom in an insulator, and up to 20 in a metal. Where both functionals give a crystal no moments and a gap of over 0.15 eV, and r²SCAN shows that the coarser mesh displaces its structure, that is corrected in the same way.", "caveats": ["Spin–orbit coupling, which is left out, may narrow this gap. In our tests on 266 insulators with bismuth, pooled over methods from PBE and r²SCAN to hybrids and G₀W₀, it took 0.45 eV off the gap in the median, and up to 1.7.", "HSEsol keeps HSE06's screening length, which HSE06's authors chose partly by its agreement with 13 solids' measured band gaps, and this crystal may have been among them."]}, "structure": {"cell": {"a": 24.762, "b": 5.509, "c": 5.526}, "sites": [["Sr", "4a", 0, 0.2504, 0], ["Bi", "8b", 0.1997, 0.2187, 0.0797], ["Nb", "8b", 0.0834, 0.2498, 0.4959], ["O", "4a", 0, 0.2967, 0.4661], ["O", "8b", 0.0673, 0.017, 0.7386], ["O", "8b", 0.0845, 0.4761, 0.2015], ["O", "8b", 0.1566, 0.1818, 0.4634], ["O", "8b", 0.2504, 0.4783, 0.285]], "relaxed_in": "HSEsol", "starting_structure": "a calculated one from the Materials Project", "before_relaxation": {"space_group": "Cmc2_1", "cell": {"a": 25.405, "b": 5.648, "c": 5.688}, "sites": [["Sr", "4a", 0, 0.2484, 0], ["Bi", "8b", 0.2003, 0.2138, 0.0822], ["Nb", "8b", 0.0827, 0.2513, 0.4919], ["O", "4a", 0, 0.3065, 0.4506], ["O", "8b", 0.0653, 0.0242, 0.7326], ["O", "8b", 0.0863, 0.471, 0.1856], ["O", "8b", 0.1551, 0.1689, 0.4544], ["O", "8b", 0.2493, 0.4784, 0.291]]}}, "values": {"volume_Å3_per_atom": 13.46, "density_g_per_cm3": 7.36, "formation_energy_eV_per_atom": -2.397, "band_gap_eV": 3.56, "least_direct_gap_eV": 3.56, "magnetic_order": "none"}, "notes_on_the_results": {"notes": ["Relaxed SrBi₂Nb₂O₉: space group Cmc2_1, 28 atoms in the primitive cell, 13.46 Å³ per atom, 7.36 g/cm³", "Neighbours: Sr has 12 O at 2.50 to 3.06 Å [SrO₁₂ cuboctahedron]. Bi has 6 O at 2.14 to 2.65 Å. Nb has 6 O at 1.86 to 2.09 Å [NbO₆ octahedron, uneven bonds, angles 81 to 102°]. O1 has 2 Nb at 2.09 Å (163° apart) and 4 Sr (2 at 2.50 to 2.59 and 2 at 2.96 to 3.02 Å). O2 has 2 Nb at 1.90 and 2.08 Å (157° apart) and 2 Sr at 2.55 and 2.58 Å. O3 has 2 Nb at 1.89 and 2.05 Å (164° apart) and 2 Sr at 2.68 and 3.06 Å. O4 has 1 Nb at 1.86 Å and 2 Bi at 2.38 and 2.53 Å. O5 has 4 Bi (3 at 2.14 to 2.32 and 1 at 2.65 Å). The shortest Sr–Nb distance is 3.43 Å, Bi–Bi 3.67 Å, Bi–Nb 3.69 Å, Sr–Sr 3.90 Å and Nb–Nb 3.90 Å.", "Formation energy: −2.397 eV per atom, from fcc Sr (space group Fm-3m, ferromagnetic in the lowest state that our search found in HSEsol, unlike the real metal), rhombohedral Bi (space group R-3m), bcc Nb (space group Im-3m) and O₂ molecules.", "Magnetism: no moments.", "r²SCAN had relaxed the crystal to 13.90 Å³ per atom.", "Band gap (HSEsol): 3.56 eV, direct, at the zone-boundary point k = (1, 0, 0). Spin–orbit coupling, which is left out, may narrow this gap. In our tests on 266 insulators with bismuth, pooled over methods from PBE and r²SCAN to hybrids and G₀W₀, it took 0.45 eV off the gap in the median, and up to 1.7. On this structure r²SCAN's gap is 2.79 eV, and direct. Here k is in the reciprocal axes of the conventional cell."]}, "run_times": {"this_calculation": ["The learned potential PET-MAD, first guess at the structure, which DFT may not use (28 atoms): 14 s on 4 vCPUs (AMD EPYC).", "r²SCAN single point, 2 runs (28 atoms): 11 s (20 k-points) and 30 s (36 k-points, spin-polarised) on 4 vCPUs (AMD EPYC).", "r²SCAN single point, 2 runs (28 atoms, 100 k-points): 36 to 50 s each on 16 vCPUs (Intel Xeon).", "r²SCAN relaxation (28 atoms, 36 k-points, 8 steps): 29 s on 16 vCPUs (AMD EPYC).", "HSEsol relaxation (28 atoms, 20 k-points, 11 steps): 18 min on 16 vCPUs (Intel Xeon).", "r²SCAN single point with band energies (28 atoms, 36 k-points, bands at 43 k-points): 18 s on 16 vCPUs (Intel Xeon).", "r²SCAN single point with band energies (28 atoms, 36 k-points, bands at 10 k-points): 20 s on 4 vCPUs (AMD EPYC).", "HSEsol single point (28 atoms, 36 k-points): 77 s on 16 vCPUs (AMD EPYC).", "HSEsol single point with band energies (28 atoms, 36 k-points, bands at 1 k-point): 94 s on 16 vCPUs (AMD EPYC).", "Together these used 6.3 vCPU-hours."]}}